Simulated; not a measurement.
{"material": "amorphous Sr₀.₆Sc₀.₄O₁.₂ on 4H-SiC", "family": "amorphous insulators on GaN and silicon carbide", "design": {"channel": "4H-SiC", "host": "Sr", "guest": "Sc", "share": 0.4, "nitrogen": 0}, "what": "one cell of amorphous Sr₀.₆Sc₀.₄O₁.₂", "formula": "Sc18Sr27O54", "method": "Quenched from the melt with the learned potential PET-MAD, which also gave the vibrations, and relaxed with its cell in r²SCAN (our DFT code). The gap with vibrations is from one snapshot, so its difference from the gap at rest is noisy. A gap is at Γ. It passes over one filled level for every 20 anions, and up to as many empty ones that are spread over fewer than ten atoms. Our DFT code is version 0.2.0, and VASP is version 6.6.1, in our patched build r10. PET-MAD gives forces in two ways, as the gradient of its energy and by a quicker direct prediction, which needn't agree with it. This cell was quenched with the gradient, and the glasses in the method's own check against measurements with the direct forces. The optical permittivity is from r²SCAN in VASP.", "check_against_measurements": {"summary": "Barriers for holes were compared with 18 photoemission values from three groups, mostly of simple oxides on GaN. A change of insulator within one group's values was 0.63 eV off, against 1.03 eV for predicting no change, but among the metal oxides alone it was hardly better than predicting no change. Barriers for electrons failed the same check (1.6 eV off, no better than no change), and oxynitrides, the interface's own dipole and the other properties are unchecked.", "properties": {"barrier for holes": {"bar": "missed, with an error in a change of 0.63 eV, where 0.5 was allowed and predicting no change gives 1.03", "least_change_taken_as_resolved": "0.65 eV"}}, "failed": {"barrier for electrons": "an error in a change of 1.63 eV, against a bar of 0.50 and 1.60 for predicting no change"}}, "known_limit": "Against 12 measured cases on GaN and SiC, ten of this method's conduction edges were within about 0.8 eV, as often high as low. MgO's was about 3 eV too low, and that of an oxide of Al and Ti 1.5 eV too high. So a change in the barrier for electrons between insulators was no better than predicting none.", "caveats": ["By our own rule, a cell is partly crystallised if its cations' strongest Bragg peak is over half a perfect crystal's. Glassy ones have 0.15 to 0.4 of it, and some lie between.", "The hybrid's gaps of these glasses can miss those of real films by about 2 eV either way. Silica's is 9.9 eV against a measured 8.9 (Afanas'ev and Stesmans, 2000), and MgO's barriers on GaN are 2.3 eV for holes and 0.1 for electrons, against a measured 1.2 and 2.8 (Supardan and colleagues, 2019)."], "quench_ps": 13.8, "partly_crystallised": false, "density_g_cm3": 4.151, "optical_permittivity_zz": 3.507, "gap_ev": {"r2scan": 3.823, "hse06": 4.771, "dielectric_dependent_pbe0": 5.808, "dielectric_dependent_pbe0_with_vibrations": 5.697}, "cations": {"Sc": {"anions_around": 4.944, "median_bond_angstrom": 2.055}, "Sr": {"anions_around": 6.0, "median_bond_angstrom": 2.541}}, "largest_force_left_ev_angstrom": 0.048, "structure_from_learned_potential": {"lattice_angstrom": [[11.924, 0.0, 0.0], [0.0, 11.924, 0.0], [0.0, 0.0, 11.924]], "sites_fractional": [["O", 0.1608, 0.0406, 0.4391], ["Sc", 0.4197, 0.424, 0.5075], ["Sc", 0.7731, 0.8315, 0.4622], ["Sc", 0.8105, 0.3453, 0.4852], ["Sr", 0.4855, 0.8192, 0.2911], ["O", 0.3942, 0.0853, 0.5347], ["Sr", 0.6584, 0.5489, 0.7131], ["Sc", 0.004, 0.7657, 0.1638], ["Sc", 0.1682, 0.5604, 0.6208], ["Sr", 0.2466, 0.7784, 0.0807], ["O", 0.5958, 0.0712, 0.9557], ["O", 0.2993, 0.6697, 0.681], ["Sc", 0.9284, 0.5172, 0.6915], ["Sr", 0.191, 0.8438, 0.3931], ["O", 0.1043, 0.0977, 0.9309], ["O", 0.5292, 0.0159, 0.2525], ["O", 0.7933, 0.4527, 0.6073], ["O", 0.2835, 0.9397, 0.216], ["Sr", 0.6583, 0.1544, 0.3032], ["O", 0.4602, 0.7726, 0.0959], ["Sr", 0.5101, 0.9191, 0.5984], ["Sc", 0.8205, 0.369, 0.8951], ["O", 0.1673, 0.1881, 0.6552], ["O", 0.061, 0.6259, 0.7299], ["O", 0.7647, 0.8601, 0.9769], ["Sr", 0.1008, 0.3082, 0.479], ["O", 0.921, 0.22, 0.5111], ["Sr", 0.533, 0.2191, 0.8248], ["O", 0.3315, 0.1831, 0.8339], ["Sc", 0.2351, 0.0445, 0.8451], ["O", 0.4744, 0.8326, 0.7724], ["O", 0.0391, 0.7208, 0.0102], ["Sr", 0.7583, 0.8973, 0.1949], ["O", 0.661, 0.3756, 0.8526], ["Sr", 0.4406, 0.996, 0.0719], ["O", 0.8296, 0.6358, 0.77], ["O", 0.5989, 0.1001, 0.6709], ["Sc", 0.24, 0.5755, 0.3109], ["O", 0.5789, 0.5948, 0.9169], ["Sr", 0.9952, 0.1924, 0.7757], ["O", 0.8574, 0.7016, 0.1909], ["Sr", 0.2717, 0.3147, 0.9757], ["Sr", 0.9206, 0.0027, 0.9778], ["O", 0.788, 0.9864, 0.3957], ["Sr", 0.7865, 0.081, 0.5814], ["O", 0.1292, 0.7036, 0.2591], ["Sc", 0.524, 0.2007, 0.5535], ["O", 0.6263, 0.2925, 0.1203], ["O", 0.9567, 0.4006, 0.8074], ["Sc", 0.2368, 0.0537, 0.5832], ["O", 0.2373, 0.4199, 0.8039], ["O", 0.8392, 0.2116, 0.946], ["Sr", 0.7012, 0.9663, 0.8037], ["O", 0.2641, 0.4128, 0.5703], ["O", 0.4397, 0.4256, 0.9897], ["O", 0.0481, 0.2192, 0.2492], ["O", 0.0295, 0.4803, 0.5573], ["O", 0.1399, 0.4465, 0.3259], ["O", 0.6701, 0.7646, 0.3486], ["Sc", 0.3179, 0.7977, 0.7979], ["O", 0.9231, 0.7636, 0.4909], ["O", 0.8373, 0.4284, 0.3397], ["O", 0.2355, 0.9394, 0.7081], ["O", 0.8914, 0.0138, 0.7635], ["O", 0.3091, 0.5589, 0.1582], ["Sr", 0.1474, 0.0664, 0.134], ["Sr", 0.354, 0.1029, 0.3317], ["Sr", 0.7148, 0.5831, 0.2675], ["Sr", 0.574, 0.786, 0.9368], ["O", 0.9916, 0.9341, 0.1755], ["Sc", 0.3724, 0.6636, 0.5266], ["Sr", 0.9671, 0.0672, 0.3514], ["O", 0.4873, 0.5536, 0.5968], ["Sc", 0.7019, 0.1686, 0.0396], ["O", 0.3237, 0.6703, 0.9211], ["Sc", 0.6129, 0.4481, 0.0082], ["O", 0.3884, 0.8154, 0.4669], ["Sc", 0.4329, 0.6012, 0.0554], ["Sr", 0.8918, 0.3318, 0.1614], ["O", 0.2946, 0.9235, 0.9378], ["Sc", 0.2853, 0.3005, 0.7023], ["O", 0.4605, 0.2876, 0.4072], ["Sr", 0.111, 0.5466, 0.9175], ["O", 0.3908, 0.5438, 0.3884], ["O", 0.2034, 0.6462, 0.4746], ["O", 0.4537, 0.3152, 0.6542], ["O", 0.2902, 0.2366, 0.172], ["Sr", 0.4499, 0.3839, 0.2179], ["O", 0.0906, 0.3873, 0.0622], ["O", 0.5644, 0.5388, 0.1483], ["O", 0.7189, 0.8734, 0.6139], ["Sr", 0.9834, 0.5909, 0.3955], ["Sr", 0.8368, 0.6658, 0.9737], ["Sc", 0.153, 0.3361, 0.2022], ["O", 0.6793, 0.2365, 0.4879], ["Sr", 0.408, 0.5322, 0.7958], ["O", 0.7933, 0.1031, 0.1587], ["O", 0.7947, 0.4644, 0.0283], ["Sr", 0.9339, 0.7978, 0.6925]]}, "structure_after_r2scan": {"lattice_angstrom": [[12.208, -0.107, -0.207], [-0.107, 11.139, 0.301], [-0.207, 0.301, 11.893]], "sites_fractional": [["O", 0.1582, 0.0507, 0.4448], ["Sc", 0.432, 0.4562, 0.4996], ["Sc", 0.7716, 0.8213, 0.4702], ["Sc", 0.8288, 0.3527, 0.4966], ["Sr", 0.4797, 0.8125, 0.307], ["O", 0.3943, 0.1122, 0.5594], ["Sr", 0.672, 0.6154, 0.692], ["Sc", 0.004, 0.7497, 0.1559], ["Sc", 0.1714, 0.5316, 0.6305], ["Sr", 0.2472, 0.7963, 0.083], ["O", 0.5808, 0.0301, 0.9684], ["O", 0.288, 0.6625, 0.6889], ["Sc", 0.9261, 0.5244, 0.6851], ["Sr", 0.1562, 0.8508, 0.3759], ["O", 0.1119, 0.1064, 0.9238], ["O", 0.5168, 0.0391, 0.265], ["O", 0.8042, 0.5176, 0.5602], ["O", 0.2763, 0.9468, 0.2203], ["Sr", 0.671, 0.1606, 0.3175], ["O", 0.4372, 0.7504, 0.1234], ["Sr", 0.5138, 0.92, 0.6149], ["Sc", 0.7961, 0.3463, 0.8817], ["O", 0.1879, 0.1594, 0.6654], ["O", 0.0665, 0.6174, 0.7218], ["O", 0.7695, 0.8696, 0.0011], ["Sr", 0.1101, 0.2847, 0.4663], ["O", 0.9293, 0.2071, 0.5277], ["Sr", 0.5402, 0.2134, 0.8376], ["O", 0.3445, 0.1869, 0.837], ["Sc", 0.2322, 0.0519, 0.8339], ["O", 0.465, 0.8117, 0.7795], ["O", 0.031, 0.755, 0.9936], ["Sr", 0.7819, 0.8848, 0.2063], ["O", 0.6495, 0.3954, 0.8328], ["Sr", 0.4198, 0.0506, 0.0815], ["O", 0.8526, 0.652, 0.772], ["O", 0.6057, 0.099, 0.681], ["Sc", 0.2361, 0.573, 0.3234], ["O", 0.6139, 0.621, 0.9155], ["Sr", 0.0056, 0.1959, 0.7381], ["O", 0.8673, 0.6705, 0.1988], ["Sr", 0.2621, 0.3245, 0.9546], ["Sr", 0.946, 0.9738, 0.9587], ["O", 0.776, 0.9897, 0.4061], ["Sr", 0.7849, 0.0717, 0.591], ["O", 0.139, 0.6958, 0.2401], ["Sc", 0.5372, 0.2204, 0.5618], ["O", 0.6004, 0.2623, 0.0756], ["O", 0.9215, 0.3785, 0.7862], ["Sc", 0.2506, 0.021, 0.5803], ["O", 0.2362, 0.416, 0.7657], ["O", 0.7877, 0.1672, 0.9124], ["Sr", 0.7155, 0.9633, 0.8184], ["O", 0.2777, 0.4077, 0.54], ["O", 0.4381, 0.4328, 0.9768], ["O", 0.0662, 0.2215, 0.2523], ["O", 0.0285, 0.4498, 0.5659], ["O", 0.1225, 0.4472, 0.323], ["O", 0.6747, 0.7579, 0.3467], ["Sc", 0.3104, 0.7909, 0.8083], ["O", 0.9354, 0.7935, 0.4794], ["O", 0.8384, 0.4015, 0.3373], ["O", 0.2105, 0.9158, 0.7189], ["O", 0.9056, 0.9962, 0.7584], ["O", 0.3039, 0.4927, 0.1818], ["Sr", 0.1383, 0.078, 0.1351], ["Sr", 0.3497, 0.0957, 0.3481], ["Sr", 0.7081, 0.5629, 0.2798], ["Sr", 0.5476, 0.8104, 0.9682], ["O", 0.9966, 0.9201, 0.1969], ["Sc", 0.3459, 0.6952, 0.5362], ["Sr", 0.9578, 0.0665, 0.3571], ["O", 0.4851, 0.5979, 0.5932], ["Sc", 0.6974, 0.1295, 0.0459], ["O", 0.3055, 0.6542, 0.9385], ["Sc", 0.612, 0.4543, 0.9966], ["O", 0.348, 0.871, 0.489], ["Sc", 0.4105, 0.5784, 0.0766], ["Sr", 0.9098, 0.3358, 0.1637], ["O", 0.3087, 0.9286, 0.9337], ["Sc", 0.3071, 0.2871, 0.6816], ["O", 0.4836, 0.3164, 0.4098], ["Sr", 0.1088, 0.5713, 0.9151], ["O", 0.3887, 0.605, 0.3912], ["O", 0.1886, 0.6479, 0.476], ["O", 0.469, 0.3401, 0.6541], ["O", 0.2927, 0.2258, 0.156], ["Sr", 0.4625, 0.3397, 0.2025], ["O", 0.0938, 0.397, 0.0525], ["O", 0.562, 0.5212, 0.1474], ["O", 0.7035, 0.8459, 0.6172], ["Sr", 0.9796, 0.5862, 0.404], ["Sr", 0.8148, 0.6597, 0.9683], ["Sc", 0.1724, 0.3556, 0.1927], ["O", 0.6937, 0.2477, 0.5032], ["Sr", 0.4293, 0.5413, 0.7901], ["O", 0.8042, 0.1179, 0.1782], ["O", 0.788, 0.4389, 0.0204], ["Sr", 0.9841, 0.8128, 0.6866]]}, "run_times": ["r²SCAN and HSE06 on the channel's crystal in our DFT code (8 atoms): 8 s on 16 vCPUs (Intel Xeon).", "melt and quench of the insulator on the channel with PET-MAD, 10 runs (279 atoms): 1,026 to 2,203 s each on 16 vCPUs (AMD EPYC).", "r²SCAN relaxation of the stack in our DFT code, 10 runs (375 atoms): 272 to 489 s each on 16 vCPUs (AMD EPYC, Intel Xeon).", "melt, quench and vibrations of the glass with PET-MAD, on its energy's gradient, 6 runs (99 atoms): 3,382 to 3,461 s each on 4 vCPUs (AMD EPYC).", "r²SCAN relaxation of the glass in our DFT code, 6 runs (99 atoms): 219 to 366 s each on 16 vCPUs (AMD EPYC, Intel Xeon).", "levels of the glass in our DFT code, once with HSE06 and twice with dielectric-dependent PBE0, 6 runs (99 atoms): 229 to 438 s each on 16 vCPUs (AMD EPYC, Intel Xeon)."]}